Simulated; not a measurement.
{"material": "amorphous SiO₂/largely crystalline HfO₂ with an oxide layer of 75% Ho and 25% Gd", "family": "dipole layers between amorphous silica and largely crystalline hafnia", "design": {"dopant": "Ho", "codopant": "Gd", "share": 25}, "added_cations_1e14_per_cm2": {"Gd": 1.81, "Ho": 5.44}, "method": "Learned potentials made this structure. NEP89 quenched the two films, and PET-MAD relaxed them, and then, with every mass set to 25 u, melted the middle of the stack at 5000 K, held it at 3200 K for 4.5 ps, cooled it to 1400 K in 9 ps and then to 100 K, and relaxed it. r²SCAN in VASP at 420 eV (PAW, Γ point, dipole correction) then relaxed it for up to 12 steps, towards 0.12 eV/Å. Atoms tagged 0 stayed where the potentials put them, and those tagged 2 moved as one body. A threshold shift is the vacuum step of a blank, which is the same stack with a layer of HfO₂, less this stack's. The learned potential is poor for open 4f shells, so it melted Y in place of Gd, and only the DFT relaxation tells the two apart. There Gd is trivalent, with its 4f electrons held in the core, so their levels are left out of the gap. The learned potential is poor for open 4f shells, so it melted Y in place of Ho, and only the DFT relaxation tells the two apart. There Ho is trivalent, with its 4f electrons held in the core, so their levels are left out of the gap. Our DFT code has no PAW file of Eu, Gd or Yb with 4f in the core, so VASP calculated these cells. The undoped ones are our DFT code's.", "check_against_measurements": "This method missed its check: for six elements, differences between mean shifts were 0.32 V off, where 0.25 was allowed and predicting no change gives 0.44. That supports a large change's direction, and not its size. The other quantities are unchecked. Measured with Gd alone, in other stacks: about −0.35 V from a cap of unknown dose, though +0.11 V without the gate's silicon overlayer (Caraveo-Frescas et al., Applied Physics Letters, 2012). No measured shift was compared for Ho.", "limits": "There is no silicon channel, gate metal or fixed charge, and the layer was put at the interface by hand. The potentials have no explicit long-range electrostatics. PET-MAD's energies favour large dipoles more than r²SCAN's do, so it probably exaggerates differences between layers. The slab's free faces can set its gap. The melt's height is fixed by an assumed volume for each oxide, which the added thickness mostly repeats.", "note": "This is one small glass. Its step scatters from glass to glass by 0.6 to 1.2 V, depending on the layer, so only the mean of many is a prediction. A state's shares are of its weight inside VASP's PAW spheres, and another division would give other shares.", "caution": "Some of these results are doubtful; see the notes after them.", "zero_of_the_shifts": "The blank only adds HfO₂ to HfO₂, which should shift nothing, yet its vacuum step lies 0.26 ± 0.05 V from that of the stack with no layer, for an unknown cause. So the zero of these shifts is unsure by about that much, and those from the blank were mostly more negative than the measured ones. This layer's mean shift is negative from the blank and positive from the stack with no layer, so the calculation doesn't show which way it moves a threshold.", "threshold_shift_of_all_cells_V": {"mean": -0.245, "standard_error": 0.076, "cells": 127, "mean_from_the_stack_with_no_layer": 0.015}, "r2SCAN": {"vacuum_step_hafnia_less_silica_eV": -0.527, "slab_gap_eV": 4.553, "highest_filled_state_shares": {"Si": 0.0, "O": 0.94, "Hf": 0.05, "Ho": 0.0, "Gd": 0.0}, "lowest_empty_state_shares": {"Si": 0.0, "O": 0.14, "Hf": 0.85, "Ho": 0.0, "Gd": 0.0}, "threshold_shift_V": -1.339, "largest_force_left_eV_per_angstrom": 0.074, "dopants": {"Gd": {"effective_coordination_number": 5.95, "oxygen_bond_angstrom": 2.287, "share_of_its_oxygens_on_Si": 0.5, "share_of_its_oxygens_on_Hf": 0.5}, "Ho": {"effective_coordination_number": 5.61, "oxygen_bond_angstrom": 2.237, "share_of_its_oxygens_on_Si": 0.53, "share_of_its_oxygens_on_Hf": 0.59}}, "Si_O_Si_bridges": 39, "oxygens_on_one_Si": 18, "O_O_bonds": 0}, "structure_from_the_learned_potentials": {"cell_angstrom": [10.5, 10.5, 29.0], "elements": "Si O O O O Si O Si O O O O O O O O Si O O O O Si Si O Si Si Si Si O O O O O O O O O Si O O O Si Si O O O Si O Si Si Si Si O O Si O O O O O O O Si Si O O Si Si O Si O O O O O O O Hf O O O O O O Hf Hf Hf Hf Hf Hf Hf O O Hf Hf Hf Hf Hf Hf Hf Hf Hf Hf O O O O O Hf O O O Hf O O Hf O O O O O O O O O O O O O Hf O O Hf O O O O O Hf O O O O O O O O Ho O Ho Ho O O O O O O O O Gd Ho Ho Gd Ho", "tags": "00000110011001011111111110001000100000011011111001110100100101001111111022111212111212111222212111111221221221112122111222122212221122221112211211111111111111111111", "positions_angstrom": [[9.438, 1.567, 7.209], [3.667, 6.087, 7.368], [10.252, 8.343, 5.588], [7.912, 2.169, 7.361], [0.241, 3.894, 8.49], [10.268, 9.094, 11.667], [6.513, 3.128, 11.445], [0.986, 3.529, 7.116], [6.335, 0.138, 7.123], [6.808, 5.681, 11.284], [6.032, 0.72, 11.56], [3.45, 8.221, 8.891], [4.907, 9.695, 5.231], [1.429, 2.004, 10.656], [9.073, 8.654, 8.087], [2.32, 2.679, 13.046], [8.554, 4.068, 14.423], [7.673, 2.789, 14.698], [0.448, 5.059, 10.862], [0.981, 0.112, 14.489], [4.056, 2.288, 10.988], [6.267, 6.979, 10.512], [7.646, 4.328, 11.364], [8.99, 8.85, 12.608], [10.022, 4.855, 9.594], [6.342, 1.71, 7.478], [2.511, 9.424, 8.301], [1.383, 8.343, 5.792], [6.903, 8.172, 14.251], [2.467, 2.821, 7.239], [5.47, 8.047, 7.172], [5.261, 2.635, 6.662], [7.84, 5.414, 15.235], [9.355, 0.16, 6.428], [1.267, 4.969, 6.442], [10.402, 2.577, 6.353], [9.43, 6.233, 8.828], [3.481, 10.419, 5.643], [10.253, 1.352, 8.602], [1.766, 10.288, 9.413], [5.455, 6.442, 9.224], [2.72, 5.62, 6.122], [3.184, 2.52, 14.501], [8.634, 4.081, 10.12], [5.929, 1.897, 9.066], [5.456, 7.952, 11.445], [2.669, 1.808, 11.681], [7.583, 8.795, 5.843], [6.082, 9.27, 6.308], [5.629, 1.957, 10.633], [2.016, 9.941, 13.424], [9.089, 7.691, 9.357], [2.229, 6.995, 5.358], [10.189, 0.103, 11.003], [9.071, 9.065, 6.499], [2.196, 9.582, 5.073], [0.12, 7.884, 15.73], [1.453, 8.596, 7.398], [3.56, 4.339, 5.455], [7.626, 7.85, 10.092], [3.37, 10.364, 7.283], [10.243, 8.099, 10.403], [4.518, 7.212, 8.18], [3.714, 2.834, 6.142], [8.431, 4.419, 12.78], [5.886, 4.052, 16.52], [7.024, 9.495, 15.216], [6.741, 5.406, 16.533], [1.139, 8.896, 12.513], [0.604, 0.826, 9.87], [4.469, 3.478, 14.274], [3.457, 1.497, 5.212], [0.343, 9.879, 21.901], [3.847, 2.105, 22.109], [0.182, 8.94, 18.19], [6.83, 0.158, 14.103], [5.521, 0.723, 19.806], [7.346, 0.633, 23.49], [5.594, 3.484, 20.197], [7.342, 9.878, 21.902], [0.152, 3.506, 18.252], [9.034, 5.89, 20.075], [2.112, 3.829, 20.208], [5.594, 7.039, 23.92], [7.42, 4.747, 19.788], [3.845, 0.631, 23.488], [1.778, 7.245, 14.638], [7.313, 10.096, 19.722], [2.081, 7.749, 18.142], [2.094, 8.47, 22.385], [9.094, 3.223, 22.405], [9.092, 4.597, 23.874], [2.095, 1.783, 23.925], [0.25, 4.737, 19.81], [5.594, 8.469, 22.385], [0.372, 10.113, 19.83], [0.103, 9.92, 16.237], [3.863, 10.088, 16.193], [5.527, 7.493, 18.497], [3.972, 4.785, 19.81], [3.845, 10.166, 19.761], [7.343, 5.889, 23.5], [3.843, 5.89, 23.499], [10.11, 4.039, 14.656], [9.093, 7.038, 23.92], [5.592, 9.844, 23.852], [3.005, 8.934, 14.261], [2.092, 4.597, 23.874], [5.595, 3.221, 22.406], [4.015, 8.898, 18.113], [5.789, 5.974, 19.788], [8.57, 9.449, 15.772], [0.344, 5.889, 23.498], [2.082, 8.73, 20.146], [3.842, 4.629, 21.92], [0.345, 0.633, 23.488], [7.239, 8.57, 18.406], [0.048, 0.982, 17.545], [5.519, 6.527, 16.555], [0.343, 4.631, 21.918], [5.594, 4.598, 23.874], [7.344, 4.631, 21.919], [2.045, 9.444, 16.722], [0.344, 2.108, 22.11], [9.097, 9.842, 23.853], [2.093, 7.039, 23.918], [5.481, 8.717, 20.262], [3.844, 7.353, 22.103], [0.343, 7.352, 22.102], [9.094, 8.468, 22.385], [9.124, 3.376, 20.318], [9.193, 0.741, 20.017], [2.096, 3.222, 22.405], [9.095, 1.781, 23.927], [7.344, 7.352, 22.102], [7.346, 2.107, 22.111], [5.782, 9.585, 16.227], [2.567, 5.535, 14.104], [9.094, 2.122, 18.567], [5.597, 1.782, 23.927], [2.095, 9.844, 23.853], [0.729, 6.35, 18.715], [9.116, 8.758, 20.298], [3.839, 9.878, 21.9], [7.499, 0.88, 18.125], [7.586, 5.927, 17.833], [0.211, 6.593, 13.497], [0.851, 4.641, 12.957], [3.539, 6.526, 18.931], [3.804, 4.928, 16.009], [2.021, 2.361, 17.971], [2.069, 0.788, 19.644], [2.556, 6.75, 16.429], [3.886, 1.013, 17.565], [2.386, 3.01, 15.793], [7.608, 3.43, 18.311], [3.764, 3.786, 18.09], [2.781, 0.316, 12.28], [3.885, 1.043, 14.667], [5.714, 2.305, 18.158], [9.147, 7.409, 18.571], [8.964, 7.389, 14.405], [6.83, 9.317, 12.284], [6.033, 2.066, 13.651]]}, "structure_after_r2SCAN": {"cell_angstrom": [10.5, 10.5, 29.0], "elements": "Si O O O O Si O Si O O O O O O O O Si O O O O Si Si O Si Si Si Si O O O O O O O O O Si O O O Si Si O O O Si O Si Si Si Si O O Si O O O O O O O Si Si O O Si Si O Si O O O O O O O Hf O O O O O O Hf Hf Hf Hf Hf Hf Hf O O Hf Hf Hf Hf Hf Hf Hf Hf Hf Hf O O O O O Hf O O O Hf O O Hf O O O O O O O O O O O O O Hf O O Hf O O O O O Hf O O O O O O O O Ho O Ho Ho O O O O O O O O Gd Ho Ho Gd Ho", "tags": "00000110011001011111111110001000100000011011111001110100100101001111111022111212111212111222212111111221221221112122111222122212221122221112211211111111111111111111", "positions_angstrom": [[9.438, 1.567, 7.209], [3.667, 6.087, 7.368], [10.252, 8.343, 5.588], [7.912, 2.169, 7.361], [0.241, 3.894, 8.49], [10.353, 9.138, 11.644], [6.512, 3.186, 11.364], [0.986, 3.529, 7.116], [6.335, 0.138, 7.123], [6.897, 5.73, 11.261], [5.988, 0.802, 11.57], [3.45, 8.221, 8.891], [4.907, 9.695, 5.231], [1.434, 2.104, 10.58], [9.073, 8.654, 8.087], [2.43, 2.856, 12.938], [8.669, 4.136, 14.341], [7.803, 2.875, 14.757], [0.431, 5.088, 10.854], [1.086, 0.334, 14.327], [4.056, 2.428, 10.83], [6.294, 7.013, 10.518], [7.672, 4.342, 11.296], [9.088, 8.908, 12.597], [10.023, 4.857, 9.581], [6.342, 1.71, 7.478], [2.511, 9.424, 8.301], [1.383, 8.343, 5.792], [7.059, 8.312, 14.249], [2.467, 2.821, 7.239], [5.47, 8.047, 7.172], [5.261, 2.635, 6.662], [7.998, 5.565, 15.013], [9.355, 0.16, 6.428], [1.267, 4.969, 6.442], [10.402, 2.577, 6.353], [9.43, 6.233, 8.828], [3.481, 10.419, 5.643], [10.253, 1.352, 8.602], [1.788, 10.32, 9.4], [5.47, 6.475, 9.236], [2.72, 5.62, 6.122], [3.36, 2.748, 14.354], [8.634, 4.07, 10.044], [5.944, 1.874, 9.049], [5.485, 7.969, 11.471], [2.703, 1.967, 11.577], [7.583, 8.795, 5.843], [6.082, 9.27, 6.308], [5.617, 2.012, 10.602], [2.122, 10.112, 13.311], [9.117, 7.7, 9.362], [2.229, 6.995, 5.358], [10.246, 0.152, 11.003], [9.071, 9.065, 6.499], [2.196, 9.582, 5.073], [0.328, 8.14, 15.58], [1.453, 8.596, 7.398], [3.56, 4.339, 5.455], [7.656, 7.896, 10.1], [3.37, 10.364, 7.283], [10.293, 8.14, 10.378], [4.518, 7.212, 8.18], [3.714, 2.834, 6.142], [8.466, 4.315, 12.693], [6.045, 4.317, 16.314], [7.173, 9.657, 15.186], [6.932, 5.651, 16.337], [1.255, 8.978, 12.472], [0.638, 0.876, 9.856], [4.647, 3.687, 14.082], [3.457, 1.497, 5.212], [0.529, 10.217, 21.649], [4.033, 2.443, 21.857], [0.355, 9.207, 17.995], [6.941, 0.302, 14.059], [5.714, 0.997, 19.59], [7.532, 0.97, 23.238], [5.784, 3.809, 19.967], [7.528, 10.216, 21.651], [0.343, 3.781, 18.038], [9.224, 6.198, 19.851], [2.298, 4.138, 19.964], [5.78, 7.377, 23.669], [7.62, 5.056, 19.551], [4.031, 0.969, 23.237], [1.928, 7.44, 14.455], [7.513, 10.382, 19.502], [2.24, 8.028, 17.942], [2.28, 8.808, 22.134], [9.281, 3.561, 22.153], [9.279, 4.935, 23.623], [2.282, 2.12, 23.673], [0.433, 5.036, 19.576], [5.781, 8.807, 22.133], [0.553, 10.435, 19.594], [0.254, 10.174, 16.102], [4.009, 10.329, 16.052], [5.67, 7.839, 18.262], [4.168, 5.108, 19.58], [4.016, 10.48, 19.54], [7.53, 6.227, 23.248], [4.03, 6.228, 23.248], [10.234, 4.111, 14.529], [9.28, 7.376, 23.669], [5.779, 10.182, 23.6], [3.156, 9.158, 14.142], [2.278, 4.935, 23.622], [5.782, 3.559, 22.154], [4.133, 9.184, 17.922], [5.996, 6.259, 19.447], [8.727, 9.629, 15.722], [0.53, 6.226, 23.247], [2.252, 9.049, 19.913], [4.028, 4.967, 21.668], [0.531, 0.97, 23.237], [7.423, 8.821, 18.233], [0.25, 1.227, 17.41], [5.71, 6.771, 16.396], [0.529, 4.968, 21.667], [5.78, 4.935, 23.622], [7.531, 4.969, 21.667], [2.196, 9.737, 16.551], [0.531, 2.445, 21.858], [9.283, 10.18, 23.602], [2.279, 7.376, 23.667], [5.645, 9.014, 20.025], [4.031, 7.691, 21.852], [0.529, 7.69, 21.85], [9.281, 8.806, 22.134], [9.314, 3.695, 20.079], [9.384, 1.063, 19.819], [2.282, 3.559, 22.154], [9.281, 2.119, 23.675], [7.53, 7.69, 21.851], [7.532, 2.445, 21.859], [5.91, 9.728, 16.179], [2.707, 5.724, 13.946], [9.285, 2.42, 18.364], [5.783, 2.12, 23.676], [2.282, 10.182, 23.602], [0.904, 6.63, 18.482], [9.302, 9.082, 20.059], [4.026, 10.216, 21.649], [7.715, 1.144, 17.915], [7.896, 6.171, 17.541], [0.306, 6.707, 13.434], [0.972, 4.782, 12.916], [3.703, 6.849, 18.759], [3.996, 5.186, 15.829], [2.217, 2.673, 17.824], [2.252, 1.099, 19.453], [2.761, 7.022, 16.23], [4.039, 1.262, 17.402], [2.575, 3.262, 15.64], [7.804, 3.717, 18.094], [3.93, 4.107, 17.872], [2.835, 0.466, 12.138], [4.058, 1.267, 14.525], [5.899, 2.588, 17.949], [9.325, 7.698, 18.365], [9.126, 7.545, 14.401], [6.885, 9.389, 12.253], [6.206, 2.221, 13.593]]}, "notes_on_the_results": {"known_limit": "Where our DFT code holds a lanthanide's 4f shell in the core, it uses pslibrary's PAW files with an added f projector. That projector was set by agreement with VASP, so a repeat in VASP isn't wholly independent. "}, "run_times": ["melt and quench of 2 cells with the learned potential PET-MAD, 64 runs (164 atoms): 2,476 to 5,236 s each on 4 vCPUs (AMD EPYC, Intel Xeon).", "r²SCAN relaxation in VASP, 128 runs (164 atoms): 1,748 to 6,874 s each on 16 vCPUs (AMD EPYC, Intel Xeon).", "HSE06 single point in VASP, 4 runs (164 atoms): 1,313 to 2,103 s each on 16 vCPUs (AMD EPYC, Intel Xeon)."]}